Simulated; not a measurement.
{"formula": "Na10EuSn12", "space_group": "I-43m", "property": "piezoelectric response", "method": {"name": "r²SCAN, from the Berry phases and stresses of strained cells, the Born charges and the vibrations at Γ, at 0 K, with those charges from Berry phases, and with the electronic permittivity in PBEsol+U (U = 8.8 eV on Eu), in its magnetic order", "program": "dft", "known_error": "In our tests of r²SCAN on three crystals like wurtzite, d₃₃ was 2 to 20% from the measured one, and a soft crystal's coefficients, or those whose electrons' and atoms' parts largely cancel, can be much further off; none of those tests was on a magnet."}, "notes": ["The coefficients are the independent ones of one domain, in Voigt's notation, with x along a and y in the plane of a and b. e is for a held strain, and d for a free crystal. Both change sign in the inverted crystal.", "The values leave out spin–orbit coupling.", "The remaining notes are on the crystal's structure and ground state.", "r²SCAN puts Eu's filled 4f levels too high, which narrows the gap of a compound of divalent Eu or closes it, and its volume can be 5% too small.", "With spin–orbit coupling a gap in r²SCAN is usually too narrow, so it needn't be nearer the real one than the gap without.", "r²SCAN can choose the wrong magnetic order, or give one to a crystal that really has none."], "caution": "Some of these results are doubtful; see the notes after them.", "structure": {"cell": {"a": 11.233}, "sites": [["Na", "8c", 0.1942, 0.1942, 0.1942], ["Na", "12d", 0.25, 0.5, 0], ["Eu", "2a", 0, 0, 0], ["Sn", "24g", 0.0912, 0.0912, 0.7211]], "relaxed_in": "r²SCAN", "starting_structure": "a measured one from the Crystallography Open Database"}, "values": {"largest_longitudinal_e_C_per_m2": 0.18, "largest_longitudinal_d_pC_per_N": 5.7, "largest_shear_d_pC_per_N": 9.8, "size_of_hydrostatic_d_pC_per_N": 0.0, "largest_longitudinal_g_mV_m_per_N": 31.3, "largest_thickness_coupling_k2_percent": 0.4, "largest_shear_thickness_coupling_k2_percent": 0.9, "largest_clamped_film_e31f_C_per_m2": 0.16, "largest_harvesting_figure_GPa": 0.14, "e_C_per_m2": {"e14": -0.16}, "d_pC_per_N": {"d14": -9.8}, "elastic_constants_GPa": {"C11": 34.7, "C12": 18.0, "C44": 16.2}}, "ground_state": {"method": "r²SCAN", "program": "dft", "energy_above_hull_meV_per_atom": 0, "magnetic_order": "antiferromagnetic"}, "notes_on_the_results": {"notes": ["Perturbation theory here doesn't take r²SCAN with spin, so the electronic permittivity, on which k² and g rest in part, is PBEsol+U's. HSE06 gave no electronic permittivity. The response to a field didn't converge with the k-points of our usual mesh, and no finer one was run. So PBEsol stood in for HSE06, with a U of 8.8 eV on Eu. In our tests PBEsol+U's value was 8 to 34% above HSE06's in seven magnets, and 81% in one with a narrow gap, so it doesn't compare well with another crystal's in HSE06.", "The longitudinal e is largest in size along [111], at −0.18 C/m². Of that, +0.10 comes from the electrons with the atoms held, and −0.28 from the atoms' shifts, to which the vibration at 101 cm⁻¹ (50% Sn, 36% Na and 15% Eu, by kinetic energy) gives −0.18.", "A plate's most nearly longitudinal thickness vibration has a coupling k² of up to 0.4%, with the plate's normal along [111]. Along it, the static permittivity with the cell held is 20.3, and the stiffness against stretching is 45 GPa. A shear thickness vibration's k² is up to 0.9%, with the normal along [110]. Its motion is along (x, y, z) = (0.00, 0.00, 1.00), with an e of 0.16 C/m² in size and a stiffness at zero field of 16.2 GPa. The static permittivity along that normal is 20.3.", "In a film that its substrate holds in the plane, the transverse coefficient e₃₁,f, which is the charge on its faces for a stretch in the plane, is up to 0.16 C/m² in size, with the film's normal along [001]. With that normal, e₃₁,f is −0.16 C/m² for a stretch along (x, y, z) = (0.71, 0.71, 0.00), against +0.16 for one across that. Of the −0.16, +0.09 comes from the electrons with the atoms held, and −0.25 from the atoms' shifts, to which the vibration at 101 cm⁻¹ (50% Sn, 36% Na and 15% Eu, by kinetic energy) gives −0.16. The harvesting figure e₃₁,f²/ε is up to 0.14 GPa, with the normal along [001], where the film's relative permittivity is 20.3.", "In size, the largest longitudinal d is 5.7 pC/N, along [111]. The largest voltage coefficient g of a plate with electrodes on its faces, which is d over the free crystal's permittivity, both along its normal, is 31.3 mV m/N, along [111]. The largest shear coefficient of any cut is 9.8 pC/N in size, with the field along [001], and the shear in the plane normal to the field. The crystal isn't polar, so an equal pressure on all sides gives no polarisation.", "For comparison, the crystal was relaxed again and calculated wholly in PBEsol, with a U of 8.8 eV on Eu. Its volume there is 1.8% smaller. Its gap on the k-mesh is then 0.73 eV. That gives a largest longitudinal e of 0.18 C/m² and d of 6.3 pC/N. That relaxation, and any run in PBEsol with phonons or Berry phases, count in this record's times, but not in its values.", "The remaining notes are on the crystal's structure and ground state.", "The spins lie 9.7 Å or more apart and hardly couple, so they would be paramagnetic at all but the lowest temperatures.", "The ground state's band edges weren't searched for again with spin–orbit coupling, so its gap with that may be too wide.", "At its size, the gap in r²SCAN is typically 20 to 40% too narrow, by our tests, and can be under half the real one."]}, "run_times": {"this_property": ["r²SCAN finite-difference Γ-point phonons with their ground state (46 atoms, 32 k-points, spin-polarised): 21 min on 16 vCPUs (AMD EPYC).", "r²SCAN single point with Berry-phase polarisation, 13 runs (46 atoms, 4×4×4 k-mesh, spin-polarised): 44 s to 4.8 min each on 16 vCPUs (AMD EPYC), summing to 41 min.", "HSE06 single point (46 atoms, 2×2×2 k-mesh, spin-polarised): 86 s on 16 vCPUs (AMD EPYC).", "HSE06 DFPT permittivity and Born charges with their ground state (46 atoms, 2×2×2 k-mesh, spin-polarised): 4.8 h on 32 vCPUs (AMD EPYC).", "PBEsol+U single point (46 atoms, 2×2×2 k-mesh, spin-polarised): 26 s on 4 vCPUs (AMD EPYC).", "PBEsol+U single point, 2 runs (46 atoms, 32 k-points, spin-polarised): 19 to 21 s each on 16 vCPUs (AMD EPYC).", "PBEsol+U single point with band energies, 6 runs (46 atoms, 32 k-points, spin-polarised): from 64 s (bands at 9 k-points) to 3.8 min (bands at 53 k-points) on 16 vCPUs, summing to 12 min.", "PBEsol+U DFPT permittivity and Born charges with their ground state (46 atoms, 32 k-points, further k-points of its own for the field's response, spin-polarised): 4.0 min on 16 vCPUs (AMD EPYC).", "PBEsol+U relaxation (46 atoms, 3×3×3 k-mesh, spin-polarised, 5 steps): 30 s on 16 vCPUs (AMD EPYC).", "PBEsol+U DFPT Γ-point phonons, permittivity and Born charges with their ground state (46 atoms, 32 k-points, further k-points of its own for the field's response, spin-polarised): 16 min on 16 vCPUs (AMD EPYC).", "PBEsol+U single point with Berry-phase polarisation, 3 runs (46 atoms, 4×4×4 k-mesh, spin-polarised): 36 to 84 s each on 16 vCPUs (AMD EPYC), summing to 3.0 min.", "Together these used 179 vCPU-hours."]}}